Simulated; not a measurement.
{"formula": "Co2Sn13", "space_group": "P-1", "property": "electric field gradients and quadrupole couplings", "method": {"name": "r²SCAN", "program": "dft", "known_error": "In our tests on 74 crystals, 83 quadrupole couplings of various elements lay typically 10% from the measured ones, and within 25% four times in five, though small ones can be far off."}, "notes": ["The gradients are for atoms at rest. Vzz is the tensor's principal value of largest size. A coupling is the size of eQVzz/h, for the isotope's tabulated quadrupole moment Q (Stone, IAEA, INDC(NDS)-0833, 2021). A site's number counts its element's sites in the structure's order.", "Spin–orbit coupling is left out, which can move the gradients at and beside Sn. In our tests it moved some heavy elements' by next to nothing, and Bi's in Bi₂Se₃ by over half.", "The remaining notes are on the crystal's structure and ground state.", "r²SCAN puts the magnetic metals Cr, Fe and Co too low in energy beside many of their compounds, so one that has been made can seem unstable, most of all where that element is among its competing phases. r²SCAN puts grey tin, the reference for Sn, about 0.1 eV per atom too far below white tin, the metal (against the real difference in Mehl et al., arXiv:2010.07168). So a metal's formation energy can be about 0.1 eV too high for each Sn atom, as our fit to measured intermetallics also finds, with a wide scatter. That changes its energy above the hull only where elemental Sn is a competing phase."], "caution": "Some of these results are doubtful; see the notes after them.", "structure": {"cell": {"a": 6.883, "b": 6.913, "c": 8.971, "alpha": 65.85, "beta": 87.51, "gamma": 85}, "sites": [["Co", "2i", 0.1004, 0.9613, 0.2639], ["Sn", "1a", 0, 0, 0], ["Sn", "2i", 0.0368, 0.3585, 0.1706], ["Sn", "2i", 0.2279, 0.2417, 0.6628], ["Sn", "2i", 0.2247, 0.9144, 0.5419], ["Sn", "2i", 0.2295, 0.5802, 0.3318], ["Sn", "2i", 0.4051, 0.5125, 0.8179], ["Sn", "2i", 0.4365, 0.0729, 0.1366]], "relaxed_in": "r²SCAN", "starting_structure": "a calculated one from the Alexandria database"}, "values": {"sites": {"Co": {"Vzz_1e21_V_per_m2": -0.39, "asymmetry": 0.59, "Vzz_axis": "at 77° to its shortest bond (to Sn)", "isotope": "59Co", "quadrupole_coupling_size_MHz": 3.95, "highest_NQR_line_MHz": 0.816}, "Sn1": {"Vzz_1e21_V_per_m2": -45.4, "asymmetry": 0.16}, "Sn2": {"Vzz_1e21_V_per_m2": -20.4, "asymmetry": 0.87}, "Sn3": {"Vzz_1e21_V_per_m2": -9.89, "asymmetry": 0.49}, "Sn4": {"Vzz_1e21_V_per_m2": -15.7, "asymmetry": 0.56}, "Sn5": {"Vzz_1e21_V_per_m2": -15.0, "asymmetry": 0.32}, "Sn6": {"Vzz_1e21_V_per_m2": 9.38, "asymmetry": 0.84}, "Sn7": {"Vzz_1e21_V_per_m2": -18.7, "asymmetry": 0.1}}}, "ground_state": {"method": "r²SCAN", "program": "dft", "energy_above_hull_meV_per_atom": 126, "magnetic_order": "none"}, "notes_on_the_results": {"notes": ["At Co, a coarser mesh of k-points changes the gradient by 20%.", "By Löwdin's projections, Co's d orbitals hold 8.09 electrons, and dxy + dx²−y² − (dxz + dyz)/2 − dz² is 0.00, with z along the axis of Vzz. These counts move charge from anions to cations, so they compare only between sites with like neighbours, and to about 0.03 electron. A positive imbalance makes Vzz more positive, but uneven p orbitals, which aren't counted, often outweigh it.", "At Sn1, Sn2, Sn3, Sn4, Sn5, Sn6 and Sn7, a coarser mesh of k-points may change the gradient by up to a quarter, or by 0.04 × 10²¹ V/m² where it is small.", "Where the asymmetry is near 1, Vzz's sign and axis say little."]}, "run_times": {"this_property": ["r²SCAN single point with electric field gradients, 2 runs (15 atoms): 32 s (240 k-points) and 59 s (490 k-points) on 16 vCPUs (AMD EPYC).", "r²SCAN single point (15 atoms, 240 k-points): 55 s on 16 vCPUs (AMD EPYC).", "Together these used 39 vCPU-minutes."]}}